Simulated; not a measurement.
{"material": "RhIn on Ge(001)", "family": "metallic compounds on silicon and germanium", "design": {"semiconductor": "Ge", "face": "(001)", "contact": "RhIn"}, "name": "RhIn on Ge(001)", "semiconductor": "Ge", "semiconductor_face": "(001)", "contact": "RhIn", "contact_structure": "relaxed from COD 1539275", "contact_space_group": "Pm-3m", "spin": "none, so any magnetic order is left out", "terminating_element": null, "segregated_element": null, "method": "Periodic cells of alternating semiconductor and contact, each with two interfaces and its own orientation of the contact, which takes the strain. The learned potential PET-MAD chose each cell's endings and arrangement. Our DFT code then relaxed all but the semiconductor's middle in r²SCAN (PAW, 480 eV). A barrier joins r²SCAN's Fermi level to the bulk's HSE06 band edges through the electrostatic potential in that middle, with spin–orbit coupling in the valence edge. It and the interface energy are means of the cell's two interfaces. The interface energy is against the bulk semiconductor and the strained contact, whose strain energy is the learned potential's, at the chemical potentials given, which are in the middle of any range that is left free, and against the pure element for any added atoms. That with no reservoir has each cell at the potentials that favour it least, of those that the two crystals allow. A relaxation has settled once its forces are under 0.12 eV/Å and the next step promises under 0.03 eV, or once they are under 0.35 eV/Å and two steps have gained under 0.03 eV.", "check_against_measurements": {"summary": "This method failed its comparison with measurements on such contacts. Against published barriers of 12 compound contacts on Si and Ge, half of them sputtered nitrides and most with one reading, it was 0.30 eV off (root mean square). The difference between two contacts was 0.36 eV off, which is worse than the 0.26 eV of predicting none, and had the right sign in only 7 of 18 pairs that differ by 0.2 eV or more. Three of the nitrides, including the worst miss, had an amorphous layer at the interface, which the calculation lacks, but it fails without them too. SiGe and interface energies are unchecked. So these values are this method's, and aren't known to be a real contact's.", "properties": {}}, "known_limit": "In the comparison with measurements, six of the seven contacts on Ge whose electron barriers were calculated under 0.35 eV measure 0.49 to 0.60 eV. So a low calculated electron barrier on Ge, or a high one for holes, is probably not a real contact's.", "notes": ["every interface is clean and at 0 K; the search lets the outer 3 to 4 Å of each crystal mix, which for a reactive metal can take up most or all of the contact, as that may be only 11 Å thick", "the search is short and can miss the lowest arrangement, and the barriers have no image lowering or band bending", "the k-mesh is shifted to leave out the zone's centre, so states at a band's very edge aren't sampled; a negative barrier means that the Fermi level lies in the band, and its size is rough", "VASP supplied the band edges' small steps from the k-mesh to the true extrema, and the spin–orbit shift"], "caution": "Some of these results are doubtful; see the notes after them.", "electron_barrier_eV": 0.66, "hole_barrier_eV": -0.01, "hse06_band_gap_eV": 0.65, "interface_energy_J_per_m2": 0.64, "interface_energy_with_no_reservoir_J_per_m2": 0.98, "values_are": "means over the cells", "cells_without_a_result": 0, "barrier_standard_error_eV": 0.08, "barrier_standard_error_is": "from the 0.14 eV by which such a contact's cells usually scatter", "chemical_potentials_against_the_elements_eV": {"Ge": 0.0, "Rh": -0.52, "In": -0.52}, "cells": [{"contact_face": "(100)", "contact_strains_percent": [-1.0, -1.0], "area_angstrom2": 80.5, "formula": "Ge95In40Rh32", "electron_barrier_eV": 0.65, "hole_barrier_eV": 0.01, "interface_energy_J_per_m2": 0.88, "k_mesh": [4, 4, 1], "largest_force_eV_per_angstrom": 0.025, "relaxation_settled": true, "thickest_mixed_layer_angstrom": 0.0, "contact_atoms": 72, "contact_atoms_over_3.6_angstrom_from_the_semiconductors": 56, "structure_from_the_learned_potential": {"lattice_angstrom": [[4.013, 8.027, 0.0], [-8.027, 4.013, 0.0], [1.996, -5.04, 43.503]], "species": ["In", "In", "In", "In", "In", "In", "In", "In", "Rh", "Rh", "Rh", "Rh", "Rh", "Rh", "Rh", "Rh", "In", "In", "In", "In", "In", "In", "In", "In", "Ge", "Ge", "Ge", "Ge", "Ge", "Ge", "Ge", "Ge", "Ge", "Ge", "Ge", "Ge", "Ge", "Ge", "Ge", "Ge", "Ge", "Ge", "Ge", "Ge", "Ge", "Ge", "Ge", "Ge", "Ge", "Ge", "Ge", "Ge", "Ge", "Ge", "Ge", "Ge", "Ge", "Ge", "Ge", "Ge", "Ge", "Ge", "Ge", "Ge", "Ge", "Ge", "Ge", "Ge", "Ge", "Ge", "Ge", "Ge", "Ge", "Ge", "Ge", "Ge", "Ge", "Ge", "Ge", "Ge", "Ge", "Ge", "Ge", "Ge", "Ge", "Ge", "Ge", "Ge", "Ge", "Ge", "Ge", "Ge", "Ge", "Ge", "Ge", "Ge", "Ge", "Ge", "Ge", "Ge", "Ge", "Ge", "Ge", "Ge", "Ge", "Ge", "Ge", "Ge", "Ge", "Ge", "Ge", "Ge", "Ge", "Ge", "Ge", "Ge", "Ge", "Ge", "Ge", "In", "In", "In", "In", "In", "In", "In", "In", "Rh", "Rh", "Rh", "Rh", "Rh", "Rh", "Rh", "Rh", "In", "In", "In", "In", "In", "In", "In", "In", "Rh", "Rh", "Rh", "Rh", "Rh", "Rh", "Rh", "Rh", "In", "In", "In", "In", "In", "In", "In", "In", "Rh", "Rh", "Rh", "Rh", "Rh", "Rh", "Rh", "Rh"], "cartesian_positions_angstrom": [[2.502, 5.521, -18.494], [-2.492, 10.564, -18.494], [0.487, 1.521, -18.48], [-4.49, 6.536, -18.48], [-1.478, 7.534, -18.456], [1.487, 8.55, -18.455], [-0.512, 4.521, -18.442], [-3.491, 3.535, -18.442], [3.483, 7.535, -16.88], [-3.471, 8.548, -16.881], [-5.505, 4.554, -16.863], [1.505, 3.501, -16.863], [0.498, 6.517, -16.797], [-0.488, 9.565, -16.796], [-2.476, 5.552, -16.699], [-1.525, 2.504, -16.698], [2.534, 5.525, -15.256], [-2.524, 10.559, -15.253], [-4.512, 6.586, -15.192], [0.512, 1.473, -15.192], [-3.53, 3.56, -15.111], [-0.472, 4.497, -15.112], [-1.521, 7.576, -15.088], [1.528, 8.509, -15.09], [0.012, 8.035, -12.896], [-4.908, 8.032, -12.822], [-7.106, 4.027, -12.822], [-4.554, 3.985, -12.666], [0.566, 4.059, -12.668], [-4.002, 10.044, -11.513], [0.096, 6.097, -11.385], [-0.073, 9.974, -11.384], [0.129, 1.982, -11.378], [-4.122, 6.064, -11.378], [-1.988, 2.0, -10.055], [-2.005, 6.042, -10.057], [-2.054, 9.931, -9.947], [2.076, 6.137, -9.947], [-6.01, 6.028, -9.815], [-1.999, 4.021, -8.621], [-2.023, 7.968, -8.513], [2.039, 8.099, -8.513], [-6.032, 3.949, -8.517], [2.034, 4.091, -8.517], [-3.994, 3.986, -7.139], [-0.006, 4.048, -7.139], [0.007, 8.03, -7.116], [-4.011, 8.02, -7.074], [4.025, 8.042, -7.074], [0.004, 10.029, -5.685], [-4.016, 5.993, -5.687], [-4.012, 10.037, -5.666], [0.004, 2.041, -5.686], [-0.002, 6.031, -5.685], [2.007, 6.02, -4.257], [-2.007, 2.007, -4.257], [-2.007, 6.02, -4.257], [-2.007, 10.033, -4.257], [-6.02, 6.02, -4.257], [2.007, 8.027, -2.838], [-2.007, 4.013, -2.838], [-2.007, 8.027, -2.838], [-6.02, 4.013, -2.838], [-6.02, 8.027, -2.838], [-4.013, 8.027, -1.419], [0.0, 0.0, -1.419], [0.0, 4.013, -1.419], [0.0, 8.027, -1.419], [-4.013, 4.013, -1.419], [-4.013, 10.033, 0.0], [0.0, 2.007, 0.0], [0.0, 6.02, 0.0], [0.0, 10.033, 0.0], [-4.013, 6.02, 0.0], [-2.007, 6.02, 1.419], [-2.007, 10.033, 1.419], [-6.02, 6.02, 1.419], [2.007, 6.02, 1.419], [-2.007, 2.007, 1.419], [-2.007, 8.027, 2.838], [-6.02, 4.013, 2.838], [-6.02, 8.027, 2.838], [2.007, 8.027, 2.838], [-2.007, 4.013, 2.838], [0.0, 4.013, 4.257], [0.0, 8.027, 4.257], [-4.013, 4.013, 4.257], [-4.013, 8.027, 4.257], [0.0, 0.0, 4.257], [0.026, 6.016, 5.688], [-0.012, 10.029, 5.686], [-4.018, 6.02, 5.667], [-4.01, 10.036, 5.686], [-0.034, 2.01, 5.687], [-2.002, 6.012, 7.076], [-6.036, 6.021, 7.076], [-2.012, 10.029, 7.117], [2.033, 6.03, 7.14], [-2.043, 1.989, 7.14], [-2.086, 4.028, 8.517], [-5.956, 8.003, 8.518], [-6.094, 4.033, 8.515], [-1.948, 7.998, 8.516], [1.999, 8.022, 8.626], [-0.009, 4.008, 9.814], [-4.132, 4.068, 9.948], [-3.912, 7.962, 9.95], [-0.024, 8.012, 10.06], [-8.02, 4.015, 10.06], [0.024, 2.122, 11.378], [-0.045, 5.894, 11.379], [-4.091, 2.087, 11.386], [-3.956, 9.941, 11.389], [-4.021, 6.014, 11.515], [2.029, 5.458, 12.669], [-2.053, 2.552, 12.67], [-2.014, 5.104, 12.822], [-6.037, 6.92, 12.822], [-2.016, 10.02, 12.898], [-6.492, 3.522, 15.093], [-1.547, 8.5, 15.096], [2.467, 6.489, 15.116], [-2.484, 1.524, 15.118], [-0.559, 5.508, 15.197], [0.543, 2.508, 15.2], [-4.532, 7.496, 15.262], [-3.505, 4.529, 15.266], [-0.488, 0.466, 16.704], [0.479, 7.543, 16.711], [-3.536, 9.532, 16.806], [-4.503, 2.491, 16.807], [1.475, 4.516, 16.873], [-1.486, 3.498, 16.875], [-5.52, 5.474, 16.888], [-2.52, 6.55, 16.894], [2.494, 6.531, 18.449], [-2.506, 1.481, 18.45], [-6.535, 3.482, 18.463], [-1.506, 8.543, 18.465], [0.496, 2.48, 18.488], [-0.507, 5.532, 18.488], [-4.536, 7.529, 18.502], [-3.506, 4.495, 18.503], [-4.517, 2.494, 20.131], [0.5, 7.528, 20.114], [-0.508, 0.484, 20.113], [-3.524, 9.529, 20.13], [-2.514, 6.525, 20.135], [-1.503, 3.495, 20.136], [1.494, 4.516, 20.136], [-5.526, 5.498, 20.134], [-3.516, 4.504, 21.755], [-2.508, 1.496, 21.753], [0.499, 2.496, 21.757], [-6.531, 3.499, 21.756], [-1.514, 8.522, 21.754], [-0.508, 5.517, 21.753], [2.503, 6.519, 21.756], [-4.526, 7.519, 21.759], [-4.528, 2.494, 23.375], [0.505, 7.524, 23.374], [-0.498, 0.49, 23.399], [-3.527, 9.526, 23.399], [-2.524, 6.517, 23.377], [-1.498, 3.501, 23.376], [1.504, 4.512, 23.38], [-5.528, 5.504, 23.382]]}, "structure_relaxed_in_r2scan": {"lattice_angstrom": [[4.013, 8.027, 0.0], [-8.027, 4.013, 0.0], [1.996, -5.036, 43.429]], "species": ["In", "In", "In", "In", "In", "In", "In", "In", "Rh", "Rh", "Rh", "Rh", "Rh", "Rh", "Rh", "Rh", "In", "In", "In", "In", "In", "In", "In", "In", "Ge", "Ge", "Ge", "Ge", "Ge", "Ge", "Ge", "Ge", "Ge", "Ge", "Ge", "Ge", "Ge", "Ge", "Ge", "Ge", "Ge", "Ge", "Ge", "Ge", "Ge", "Ge", "Ge", "Ge", "Ge", "Ge", "Ge", "Ge", "Ge", "Ge", "Ge", "Ge", "Ge", "Ge", "Ge", "Ge", "Ge", "Ge", "Ge", "Ge", "Ge", "Ge", "Ge", "Ge", "Ge", "Ge", "Ge", "Ge", "Ge", "Ge", "Ge", "Ge", "Ge", "Ge", "Ge", "Ge", "Ge", "Ge", "Ge", "Ge", "Ge", "Ge", "Ge", "Ge", "Ge", "Ge", "Ge", "Ge", "Ge", "Ge", "Ge", "Ge", "Ge", "Ge", "Ge", "Ge", "Ge", "Ge", "Ge", "Ge", "Ge", "Ge", "Ge", "Ge", "Ge", "Ge", "Ge", "Ge", "Ge", "Ge", "Ge", "Ge", "Ge", "Ge", "Ge", "In", "In", "In", "In", "In", "In", "In", "In", "Rh", "Rh", "Rh", "Rh", "Rh", "Rh", "Rh", "Rh", "In", "In", "In", "In", "In", "In", "In", "In", "Rh", "Rh", "Rh", "Rh", "Rh", "Rh", "Rh", "Rh", "In", "In", "In", "In", "In", "In", "In", "In", "Rh", "Rh", "Rh", "Rh", "Rh", "Rh", "Rh", "Rh"], "cartesian_positions_angstrom": [[2.508, 5.517, -18.476], [-2.498, 10.56, -18.479], [0.476, 1.514, -18.458], [-4.48, 6.538, -18.46], [-1.479, 7.528, -18.424], [1.486, 8.548, -18.422], [-0.522, 4.516, -18.407], [-3.483, 3.533, -18.409], [3.474, 7.525, -16.86], [-3.464, 8.554, -16.867], [-5.509, 4.554, -16.89], [1.507, 3.495, -16.891], [0.508, 6.506, -16.797], [-0.5, 9.57, -16.799], [-2.473, 5.558, -16.664], [-1.533, 2.492, -16.67], [2.531, 5.509, -15.24], [-2.523, 10.567, -15.241], [-4.535, 6.584, -15.182], [0.532, 1.468, -15.18], [-3.553, 3.566, -15.098], [-0.45, 4.484, -15.098], [-1.514, 7.568, -15.072], [1.52, 8.508, -15.072], [0.004, 8.035, -12.876], [-4.901, 8.024, -12.8], [-7.127, 4.032, -12.801], [-4.564, 3.98, -12.642], [0.564, 4.06, -12.643], [-4.009, 10.041, -11.502], [0.077, 6.087, -11.357], [-0.068, 9.98, -11.354], [0.115, 1.988, -11.361], [-4.116, 6.054, -11.362], [-1.996, 1.989, -10.029], [-2.008, 6.048, -10.029], [-2.062, 9.938, -9.942], [2.07, 6.127, -9.943], [-6.014, 6.026, -9.822], [-2.002, 4.018, -8.61], [-2.025, 7.978, -8.5], [2.032, 8.085, -8.5], [-6.036, 3.952, -8.517], [2.03, 4.085, -8.517], [-3.997, 3.99, -7.137], [-0.01, 4.043, -7.136], [0.003, 8.03, -7.107], [-4.016, 8.021, -7.074], [4.021, 8.039, -7.074], [0.003, 10.032, -5.682], [-4.017, 5.997, -5.686], [-4.013, 10.036, -5.669], [0.005, 2.034, -5.686], [-0.002, 6.026, -5.682], [2.007, 6.02, -4.257], [-2.007, 2.007, -4.257], [-2.007, 6.02, -4.257], [-2.007, 10.033, -4.257], [-6.02, 6.02, -4.257], [2.007, 8.027, -2.838], [-2.007, 4.013, -2.838], [-2.007, 8.027, -2.838], [-6.02, 4.013, -2.838], [-6.02, 8.027, -2.838], [-4.013, 8.027, -1.419], [0.0, 0.0, -1.419], [0.0, 4.013, -1.419], [0.0, 8.027, -1.419], [-4.013, 4.013, -1.419], [-4.013, 10.033, 0.0], [0.0, 2.007, 0.0], [0.0, 6.02, 0.0], [0.0, 10.033, 0.0], [-4.013, 6.02, 0.0], [-2.007, 6.02, 1.419], [-2.007, 10.033, 1.419], [-6.02, 6.02, 1.419], [2.007, 6.02, 1.419], [-2.007, 2.007, 1.419], [-2.007, 8.027, 2.838], [-6.02, 4.013, 2.838], [-6.02, 8.027, 2.838], [2.007, 8.027, 2.838], [-2.007, 4.013, 2.838], [0.0, 4.013, 4.257], [0.0, 8.027, 4.257], [-4.013, 4.013, 4.257], [-4.013, 8.027, 4.257], [0.0, 0.0, 4.257], [0.023, 6.015, 5.688], [-0.006, 10.03, 5.684], [-4.016, 6.019, 5.67], [-4.012, 10.035, 5.684], [-0.028, 2.011, 5.687], [-2.001, 6.013, 7.077], [-6.032, 6.021, 7.076], [-2.01, 10.03, 7.11], [2.031, 6.029, 7.14], [-2.036, 1.991, 7.139], [-2.079, 4.031, 8.52], [-5.958, 8.002, 8.522], [-6.078, 4.032, 8.505], [-1.958, 8.001, 8.506], [2.003, 8.023, 8.614], [-0.005, 4.008, 9.825], [-4.119, 4.067, 9.948], [-3.918, 7.962, 9.95], [-0.027, 8.015, 10.035], [-8.008, 4.012, 10.037], [0.016, 2.111, 11.366], [-0.033, 5.904, 11.366], [-4.08, 2.074, 11.362], [-3.96, 9.954, 11.368], [-4.017, 6.013, 11.511], [2.037, 5.456, 12.653], [-2.054, 2.557, 12.65], [-1.998, 5.121, 12.808], [-6.041, 6.903, 12.81], [-2.01, 10.028, 12.887], [-6.493, 3.513, 15.086], [-1.542, 8.512, 15.091], [2.453, 6.469, 15.112], [-2.471, 1.544, 15.113], [-0.566, 5.494, 15.196], [0.553, 2.522, 15.199], [-4.541, 7.499, 15.263], [-3.5, 4.524, 15.258], [-0.478, 0.458, 16.681], [0.467, 7.552, 16.698], [-3.544, 9.526, 16.808], [-4.499, 2.501, 16.818], [1.47, 4.513, 16.907], [-1.479, 3.498, 16.9], [-5.513, 5.465, 16.888], [-2.531, 6.559, 16.882], [2.494, 6.539, 18.431], [-2.505, 1.474, 18.429], [-6.537, 3.481, 18.45], [-1.505, 8.543, 18.448], [0.499, 2.471, 18.48], [-0.512, 5.542, 18.478], [-4.537, 7.526, 18.5], [-3.503, 4.496, 18.496], [-4.519, 2.498, 20.108], [0.499, 7.524, 20.085], [-0.507, 0.485, 20.08], [-3.526, 9.528, 20.103], [-2.521, 6.526, 20.111], [-1.501, 3.493, 20.11], [1.493, 4.519, 20.122], [-5.524, 5.499, 20.121], [-3.514, 4.503, 21.727], [-2.507, 1.494, 21.718], [0.5, 2.492, 21.733], [-6.535, 3.5, 21.731], [-1.515, 8.523, 21.721], [-0.511, 5.52, 21.722], [2.506, 6.521, 21.728], [-4.528, 7.52, 21.739], [-4.533, 2.494, 23.334], [0.507, 7.526, 23.336], [-0.499, 0.491, 23.376], [-3.527, 9.525, 23.37], [-2.526, 6.517, 23.341], [-1.499, 3.503, 23.331], [1.501, 4.515, 23.346], [-5.527, 5.502, 23.357]]}}, {"contact_face": "(100)", "contact_strains_percent": [-6.6, -6.6], "area_angstrom2": 80.5, "formula": "Ge91In36Rh45", "electron_barrier_eV": 0.72, "hole_barrier_eV": -0.06, "interface_energy_J_per_m2": 0.4, "rough_electron_barriers_at_the_semiconductors_upper_and_lower_faces_from_the_field_in_its_middle_eV": [0.8, 0.63], "k_mesh": [4, 4, 1], "largest_force_eV_per_angstrom": 0.095, "relaxation_settled": true, "thickest_mixed_layer_angstrom": 1.8, "contact_atoms": 81, "contact_atoms_over_3.6_angstrom_from_the_semiconductors": 47, "structure_from_the_learned_potential": {"lattice_angstrom": [[4.013, 8.027, 0.0], [-8.027, 4.013, 0.0], [-5.769, -2.04, 41.285]], "species": ["In", "In", "In", "In", "In", "In", "In", "In", "In", "Rh", "Rh", "Rh", "Rh", "Rh", "Rh", "Rh", "Rh", "Rh", "Ge", "Ge", "Ge", "Ge", "Ge", "Ge", "Ge", "Ge", "Ge", "Ge", "Ge", "Ge", "Ge", "Ge", "Ge", "Ge", "Ge", "Ge", "Ge", "Ge", "Ge", "Ge", "Ge", "Ge", "Ge", "Ge", "Ge", "Ge", "Ge", "Ge", "Ge", "Ge", "Ge", "Ge", "Ge", "Ge", "Ge", "Ge", "Ge", "Ge", "Ge", "Ge", "Ge", "Ge", "Ge", "Ge", "Ge", "Ge", "Ge", "Ge", "Ge", "Ge", "Ge", "Ge", "Ge", "Ge", "Ge", "Ge", "Ge", "Ge", "Ge", "Ge", "Ge", "Ge", "Ge", "Ge", "Ge", "Ge", "Ge", "Ge", "Ge", "Ge", "Ge", "Ge", "Ge", "Ge", "Ge", "Ge", "Ge", "Ge", "Ge", "Ge", "Ge", "Rh", "Rh", "Ge", "Rh", "Ge", "Ge", "Ge", "Ge", "Ge", "Ge", "Ge", "Rh", "Rh", "Rh", "Rh", "Rh", "Rh", "In", "In", "In", "In", "In", "In", "In", "In", "In", "Rh", "Rh", "Rh", "Rh", "Rh", "Rh", "Rh", "Rh", "Rh", "In", "In", "In", "In", "In", "In", "In", "In", "In", "Rh", "Rh", "Rh", "Rh", "Rh", "Rh", "Rh", "Rh", "Rh", "In", "In", "In", "In", "In", "In", "In", "In", "In", "Rh", "Rh", "Rh", "Rh", "Rh", "Rh", "Rh", "Rh", "Rh"], "cartesian_positions_angstrom": [[-4.694, 9.342, -14.369], [0.624, 6.688, -14.357], [-2.026, 1.361, -14.352], [-4.695, 2.679, -14.33], [-7.357, 4.044, -14.331], [-6.039, 6.677, -14.322], [-2.022, 8.014, -14.308], [-0.696, 3.999, -14.305], [-3.354, 5.362, -14.286], [2.645, 7.377, -12.593], [1.31, 4.638, -12.482], [-2.636, 10.066, -12.405], [-2.701, 3.295, -12.393], [-5.332, 4.752, -12.35], [-4.036, 7.389, -12.224], [-0.041, 8.653, -12.242], [-1.444, 5.981, -12.202], [0.008, 2.007, -12.086], [-4.669, 9.506, -11.132], [0.644, 6.57, -11.095], [-2.013, 1.172, -10.985], [-4.647, 2.728, -10.943], [-2.046, 8.063, -10.904], [-7.229, 3.979, -10.923], [-0.88, 3.968, -10.848], [-6.028, 6.816, -10.841], [-3.426, 5.364, -10.715], [2.07, 6.179, -9.144], [-6.037, 3.25, -8.659], [-1.914, 3.438, -8.522], [-2.088, 8.7, -8.492], [2.077, 8.718, -8.474], [1.921, 3.84, -8.467], [-4.029, 3.969, -7.25], [-0.023, 8.166, -7.186], [-7.942, 4.05, -7.13], [-4.036, 7.999, -7.125], [-0.05, 3.936, -7.022], [-0.003, 10.092, -5.666], [-4.0, 5.972, -5.735], [-4.052, 10.037, -5.694], [0.03, 1.971, -5.612], [-0.001, 6.07, -5.745], [2.007, 6.02, -4.257], [-2.007, 2.007, -4.257], [-2.007, 6.02, -4.257], [-2.007, 10.033, -4.257], [-6.02, 6.02, -4.257], [2.007, 8.027, -2.838], [-2.007, 4.013, -2.838], [-2.007, 8.027, -2.838], [-6.02, 4.013, -2.838], [-6.02, 8.027, -2.838], [-4.013, 8.027, -1.419], [0.0, 0.0, -1.419], [0.0, 4.013, -1.419], [0.0, 8.027, -1.419], [-4.013, 4.013, -1.419], [-4.013, 10.033, 0.0], [0.0, 2.007, 0.0], [0.0, 6.02, 0.0], [0.0, 10.033, 0.0], [-4.013, 6.02, 0.0], [-2.007, 6.02, 1.419], [-2.007, 10.033, 1.419], [-6.02, 6.02, 1.419], [2.007, 6.02, 1.419], [-2.007, 2.007, 1.419], [-2.007, 8.027, 2.838], [-6.02, 4.013, 2.838], [-6.02, 8.027, 2.838], [2.007, 8.027, 2.838], [-2.007, 4.013, 2.838], [0.0, 4.013, 4.257], [0.0, 8.027, 4.257], [-4.013, 4.013, 4.257], [-4.013, 8.027, 4.257], [0.0, 0.0, 4.257], [-0.011, 6.027, 5.682], [0.027, 10.026, 5.694], [-4.031, 6.025, 5.71], [-4.016, 10.017, 5.666], [-0.01, 2.015, 5.683], [-2.004, 9.894, 7.075], [2.005, 6.049, 7.083], [-6.062, 6.02, 7.132], [-2.004, 6.06, 7.139], [-1.985, 2.048, 7.156], [-6.124, 3.878, 8.395], [2.006, 8.037, 8.535], [2.004, 4.076, 8.545], [-1.93, 4.092, 8.579], [-1.945, 7.994, 8.687], [-4.104, 4.047, 9.732], [-4.05, 11.729, 9.956], [-4.018, 8.124, 10.075], [0.067, 4.336, 10.088], [0.132, 7.952, 10.16], [0.501, 1.981, 10.753], [-5.045, 5.918, 10.965], [-3.915, 2.222, 11.307], [-4.596, 9.928, 11.578], [0.375, 6.146, 11.811], [-1.812, 6.29, 12.647], [-4.017, 7.366, 12.717], [-2.281, 3.264, 12.905], [2.931, 7.627, 13.028], [1.849, 4.552, 13.039], [-2.784, 9.661, 13.09], [0.361, 2.018, 13.169], [-5.083, 4.89, 13.268], [0.321, 8.124, 13.346], [-4.601, 2.418, 13.704], [-0.271, 4.112, 14.164], [-7.072, 3.968, 14.422], [-3.013, 5.187, 14.435], [-1.764, 1.357, 14.451], [-1.807, 7.929, 14.546], [-3.856, 7.291, 16.136], [1.572, 4.681, 16.153], [-2.432, 10.006, 16.256], [-1.058, 5.959, 16.271], [0.267, 2.026, 16.265], [2.915, 7.317, 16.262], [-5.095, 4.612, 16.29], [-2.431, 3.312, 16.303], [0.222, 8.685, 16.297], [-1.795, 7.987, 17.974], [0.922, 6.647, 18.012], [-4.465, 9.305, 17.941], [-3.115, 5.32, 18.012], [-0.41, 3.992, 18.064], [-5.778, 6.68, 17.969], [-4.449, 2.644, 18.098], [-1.768, 1.313, 18.006], [-7.111, 3.984, 18.012], [-2.457, 9.99, 19.806], [0.23, 8.651, 19.816], [2.92, 7.325, 19.804], [-3.775, 7.326, 19.803], [-1.11, 5.998, 19.811], [1.584, 4.65, 19.824], [-5.118, 4.665, 19.828], [-2.433, 3.319, 19.83], [0.24, 1.971, 19.817], [-1.776, 7.991, 21.612], [0.906, 6.657, 21.584], [-4.445, 9.331, 21.592], [-3.107, 5.322, 21.614], [-0.434, 3.984, 21.601], [-5.781, 6.658, 21.597], [-4.449, 2.642, 21.584], [-1.77, 1.305, 21.603], [-7.124, 3.978, 21.603], [-2.445, 10.005, 23.383], [0.238, 8.665, 23.379], [2.908, 7.322, 23.381], [-3.784, 7.328, 23.392], [-1.097, 5.984, 23.394], [1.572, 4.656, 23.387], [-5.115, 4.645, 23.392], [-2.444, 3.313, 23.396], [0.233, 1.976, 23.381], [-1.768, 8.001, 25.17], [0.912, 6.668, 25.201], [-4.448, 9.342, 25.208], [-3.106, 5.328, 25.207], [-0.422, 3.977, 25.207], [-5.797, 6.654, 25.179], [-4.462, 2.627, 25.198], [-1.764, 1.295, 25.189], [-7.136, 3.979, 25.196]]}, "structure_relaxed_in_r2scan": {"lattice_angstrom": [[4.013, 8.027, 0.0], [-8.027, 4.013, 0.0], [-5.755, -2.051, 41.257]], "species": ["In", "In", "In", "In", "In", "In", "In", "In", "In", "Rh", "Rh", "Rh", "Rh", "Rh", "Rh", "Rh", "Rh", "Rh", "Ge", "Ge", "Ge", "Ge", "Ge", "Ge", "Ge", "Ge", "Ge", "Ge", "Ge", "Ge", "Ge", "Ge", "Ge", "Ge", "Ge", "Ge", "Ge", "Ge", "Ge", "Ge", "Ge", "Ge", "Ge", "Ge", "Ge", "Ge", "Ge", "Ge", "Ge", "Ge", "Ge", "Ge", "Ge", "Ge", "Ge", "Ge", "Ge", "Ge", "Ge", "Ge", "Ge", "Ge", "Ge", "Ge", "Ge", "Ge", "Ge", "Ge", "Ge", "Ge", "Ge", "Ge", "Ge", "Ge", "Ge", "Ge", "Ge", "Ge", "Ge", "Ge", "Ge", "Ge", "Ge", "Ge", "Ge", "Ge", "Ge", "Ge", "Ge", "Ge", "Ge", "Ge", "Ge", "Ge", "Ge", "Ge", "Ge", "Ge", "Ge", "Ge", "Ge", "Rh", "Rh", "Ge", "Rh", "Ge", "Ge", "Ge", "Ge", "Ge", "Ge", "Ge", "Rh", "Rh", "Rh", "Rh", "Rh", "Rh", "In", "In", "In", "In", "In", "In", "In", "In", "In", "Rh", "Rh", "Rh", "Rh", "Rh", "Rh", "Rh", "Rh", "Rh", "In", "In", "In", "In", "In", "In", "In", "In", "In", "Rh", "Rh", "Rh", "Rh", "Rh", "Rh", "Rh", "Rh", "Rh", "In", "In", "In", "In", "In", "In", "In", "In", "In", "Rh", "Rh", "Rh", "Rh", "Rh", "Rh", "Rh", "Rh", "Rh"], "cartesian_positions_angstrom": [[-4.713, 9.343, -14.351], [0.605, 6.697, -14.323], [-2.045, 1.372, -14.338], [-4.707, 2.681, -14.301], [-7.371, 4.055, -14.319], [-6.052, 6.69, -14.324], [-2.033, 8.018, -14.287], [-0.705, 4.009, -14.275], [-3.364, 5.373, -14.239], [2.643, 7.39, -12.58], [1.297, 4.652, -12.471], [-2.672, 10.061, -12.41], [-2.726, 3.296, -12.348], [-5.369, 4.77, -12.376], [-4.053, 7.383, -12.203], [-0.071, 8.655, -12.197], [-1.44, 5.996, -12.152], [-0.018, 2.041, -12.104], [-4.701, 9.493, -11.126], [0.654, 6.577, -11.062], [-2.025, 1.19, -10.983], [-4.716, 2.768, -10.965], [-2.076, 8.073, -10.871], [-7.278, 3.99, -10.924], [-0.891, 3.985, -10.802], [-6.043, 6.79, -10.829], [-3.454, 5.356, -10.687], [2.112, 6.155, -9.093], [-6.017, 3.222, -8.63], [-1.911, 3.467, -8.474], [-2.064, 8.688, -8.461], [2.086, 8.858, -8.491], [1.931, 3.799, -8.472], [-4.028, 3.946, -7.215], [0.022, 8.152, -7.201], [-7.94, 4.037, -7.159], [-4.029, 7.989, -7.124], [-0.025, 3.924, -7.002], [0.001, 10.06, -5.651], [-4.004, 5.966, -5.728], [-4.06, 10.032, -5.701], [0.028, 1.948, -5.604], [0.012, 6.061, -5.745], [2.007, 6.02, -4.257], [-2.007, 2.007, -4.257], [-2.007, 6.02, -4.257], [-2.007, 10.033, -4.257], [-6.02, 6.02, -4.257], [2.007, 8.027, -2.838], [-2.007, 4.013, -2.838], [-2.007, 8.027, -2.838], [-6.02, 4.013, -2.838], [-6.02, 8.027, -2.838], [-4.013, 8.027, -1.419], [0.0, 0.0, -1.419], [0.0, 4.013, -1.419], [0.0, 8.027, -1.419], [-4.013, 4.013, -1.419], [-4.013, 10.033, 0.0], [0.0, 2.007, 0.0], [0.0, 6.02, 0.0], [0.0, 10.033, 0.0], [-4.013, 6.02, 0.0], [-2.007, 6.02, 1.419], [-2.007, 10.033, 1.419], [-6.02, 6.02, 1.419], [2.007, 6.02, 1.419], [-2.007, 2.007, 1.419], [-2.007, 8.027, 2.838], [-6.02, 4.013, 2.838], [-6.02, 8.027, 2.838], [2.007, 8.027, 2.838], [-2.007, 4.013, 2.838], [0.0, 4.013, 4.257], [0.0, 8.027, 4.257], [-4.013, 4.013, 4.257], [-4.013, 8.027, 4.257], [0.0, 0.0, 4.257], [0.002, 6.024, 5.678], [0.035, 10.028, 5.692], [-4.016, 6.032, 5.707], [-4.005, 10.021, 5.66], [-0.01, 2.018, 5.68], [-1.993, 9.915, 7.067], [2.024, 6.05, 7.076], [-6.053, 6.041, 7.117], [-1.986, 6.066, 7.129], [-1.983, 2.057, 7.162], [-6.119, 3.908, 8.374], [2.02, 8.034, 8.535], [2.016, 4.084, 8.543], [-1.917, 4.11, 8.584], [-1.922, 8.008, 8.677], [-4.11, 4.061, 9.72], [-4.02, 11.757, 9.938], [-3.973, 8.146, 10.056], [0.081, 4.359, 10.096], [0.141, 7.962, 10.147], [0.486, 2.007, 10.769], [-5.07, 5.92, 10.962], [-3.918, 2.238, 11.294], [-4.534, 9.955, 11.545], [0.416, 6.18, 11.854], [-1.804, 6.29, 12.59], [-3.98, 7.423, 12.601], [-2.266, 3.249, 12.865], [2.738, 7.562, 12.996], [1.89, 4.553, 13.061], [-2.83, 9.694, 13.145], [0.361, 1.978, 13.196], [-5.116, 4.851, 13.22], [0.261, 8.136, 13.385], [-4.595, 2.407, 13.749], [-0.236, 4.098, 14.186], [-7.112, 3.888, 14.388], [-3.03, 5.157, 14.362], [-1.767, 1.37, 14.436], [-1.849, 7.918, 14.546], [-3.857, 7.27, 16.149], [1.572, 4.68, 16.186], [-2.455, 9.996, 16.262], [-1.072, 5.946, 16.243], [0.262, 2.01, 16.237], [2.909, 7.312, 16.246], [-5.115, 4.6, 16.238], [-2.439, 3.315, 16.272], [0.21, 8.674, 16.284], [-1.793, 7.98, 17.98], [0.908, 6.654, 18.026], [-4.465, 9.301, 17.956], [-3.13, 5.304, 18.015], [-0.422, 3.978, 18.032], [-5.784, 6.653, 17.966], [-4.45, 2.641, 18.076], [-1.78, 1.308, 18.007], [-7.119, 3.985, 18.016], [-2.46, 9.989, 19.804], [0.228, 8.651, 19.821], [2.918, 7.318, 19.798], [-3.784, 7.318, 19.797], [-1.115, 5.981, 19.801], [1.575, 4.642, 19.811], [-5.123, 4.651, 19.828], [-2.432, 3.316, 19.829], [0.234, 1.969, 19.813], [-1.78, 7.985, 21.581], [0.899, 6.646, 21.58], [-4.452, 9.327, 21.582], [-3.11, 5.319, 21.61], [-0.433, 3.982, 21.601], [-5.783, 6.654, 21.575], [-4.452, 2.638, 21.59], [-1.77, 1.297, 21.584], [-7.127, 3.975, 21.598], [-2.45, 9.996, 23.36], [0.237, 8.656, 23.357], [2.908, 7.318, 23.36], [-3.786, 7.329, 23.366], [-1.101, 5.984, 23.372], [1.576, 4.645, 23.375], [-5.122, 4.646, 23.372], [-2.438, 3.307, 23.372], [0.233, 1.972, 23.363], [-1.773, 7.996, 25.144], [0.913, 6.658, 25.176], [-4.448, 9.346, 25.202], [-3.11, 5.324, 25.187], [-0.428, 3.975, 25.193], [-5.793, 6.646, 25.158], [-4.459, 2.63, 25.157], [-1.761, 1.289, 25.165], [-7.14, 3.973, 25.185]]}}, {"contact_face": "(110)", "contact_strains_percent": [-1.0, -6.6], "area_angstrom2": 80.5, "formula": "Ge77In36Rh39", "electron_barrier_eV": 0.61, "hole_barrier_eV": 0.04, "interface_energy_J_per_m2": 0.64, "k_mesh": [4, 4, 1], "largest_force_eV_per_angstrom": 0.092, "relaxation_settled": true, "thickest_mixed_layer_angstrom": 0.5, "contact_atoms": 75, "contact_atoms_over_3.6_angstrom_from_the_semiconductors": 48, "structure_from_the_learned_potential": {"lattice_angstrom": [[4.013, 8.027, 0.0], [-8.027, 4.013, 0.0], [-0.551, -4.496, 36.768]], "species": ["In", "In", "In", "In", "In", "In", "Rh", "Rh", "Rh", "Rh", "Rh", "Rh", "Rh", "In", "In", "In", "Rh", "Rh", "In", "In", "In", "Rh", "Rh", "Rh", "Ge", "Ge", "Rh", "Ge", "Ge", "Ge", "Ge", "Ge", "Ge", "Ge", "Ge", "Ge", "Ge", "Ge", "Ge", "Ge", "Ge", "Ge", "Ge", "Ge", "Ge", "Ge", "Ge", "Ge", "Ge", "Ge", "Ge", "Ge", "Ge", "Ge", "Ge", "Ge", "Ge", "Ge", "Ge", "Ge", "Ge", "Ge", "Ge", "Ge", "Ge", "Ge", "Ge", "Ge", "Ge", "Ge", "Ge", "Ge", "Ge", "Ge", "Ge", "Ge", "Ge", "Ge", "Ge", "Ge", "Ge", "Ge", "Ge", "Ge", "Ge", "Ge", "Ge", "Ge", "Ge", "Ge", "Ge", "Ge", "Ge", "Ge", "Ge", "Ge", "Ge", "Ge", "Rh", "Rh", "Ge", "Ge", "Ge", "Ge", "Rh", "Rh", "In", "Rh", "Rh", "In", "Rh", "Rh", "In", "In", "In", "In", "Rh", "Rh", "Rh", "Rh", "Rh", "Rh", "In", "In", "In", "In", "In", "In", "In", "In", "In", "In", "In", "In", "Rh", "Rh", "Rh", "Rh", "Rh", "Rh", "In", "In", "In", "In", "In", "In", "Rh", "Rh", "Rh", "Rh", "Rh", "Rh"], "cartesian_positions_angstrom": [[1.693, 3.673, -14.032], [-3.621, 6.327, -13.99], [-0.978, 5.034, -13.938], [-1.648, 10.36, -13.866], [3.728, 7.698, -13.836], [1.056, 9.007, -13.837], [-3.97, 9.002, -14.064], [-3.315, 3.636, -13.997], [-1.286, 7.708, -14.005], [1.364, 6.357, -13.978], [-5.987, 5.018, -13.969], [-0.64, 2.341, -13.897], [-5.009, 6.964, -11.734], [2.765, 5.712, -11.769], [-4.636, 4.304, -11.642], [-2.659, 8.255, -11.65], [0.434, 4.319, -11.584], [-0.253, 9.652, -11.473], [-1.964, 3.242, -11.535], [0.65, 1.624, -11.467], [-0.086, 6.907, -11.398], [2.3, 8.368, -11.146], [-2.982, 11.065, -10.721], [-2.492, 5.736, -10.157], [-4.753, 6.192, -9.442], [-1.5, 9.756, -9.369], [-4.432, 8.641, -9.356], [1.228, 4.33, -9.356], [-2.787, 1.476, -9.301], [3.115, 7.114, -9.21], [-2.228, 3.943, -8.533], [-6.036, 4.174, -8.517], [-1.987, 7.461, -8.439], [0.183, 8.065, -7.29], [-0.115, 4.025, -7.269], [-0.031, 0.035, -7.079], [-3.942, 8.083, -7.037], [-4.085, 3.956, -6.974], [-0.024, 9.94, -5.664], [-4.043, 6.041, -5.673], [-3.982, 10.086, -5.639], [-0.012, 2.083, -5.724], [0.051, 6.031, -5.783], [2.007, 6.02, -4.257], [-2.007, 2.007, -4.257], [-2.007, 6.02, -4.257], [-2.007, 10.033, -4.257], [-6.02, 6.02, -4.257], [2.007, 8.027, -2.838], [-2.007, 4.013, -2.838], [-2.007, 8.027, -2.838], [-6.02, 4.013, -2.838], [-6.02, 8.027, -2.838], [-4.013, 8.027, -1.419], [0.0, 0.0, -1.419], [0.0, 4.013, -1.419], [0.0, 8.027, -1.419], [-4.013, 4.013, -1.419], [-4.013, 10.033, 0.0], [0.0, 2.007, 0.0], [0.0, 6.02, 0.0], [0.0, 10.033, 0.0], [-4.013, 6.02, 0.0], [-2.007, 6.02, 1.419], [-2.007, 10.033, 1.419], [-6.02, 6.02, 1.419], [2.007, 6.02, 1.419], [-2.007, 2.007, 1.419], [-2.007, 8.027, 2.838], [-6.02, 4.013, 2.838], [-6.02, 8.027, 2.838], [2.007, 8.027, 2.838], [-2.007, 4.013, 2.838], [0.0, 4.013, 4.257], [0.0, 8.027, 4.257], [-4.013, 4.013, 4.257], [-4.013, 8.027, 4.257], [0.0, 0.0, 4.257], [0.006, 6.011, 5.696], [-0.008, 10.038, 5.702], [-4.009, 6.01, 5.68], [-4.056, 10.05, 5.66], [0.02, 2.0, 5.694], [-2.078, 9.955, 7.076], [-2.01, 5.984, 7.122], [-1.985, 2.102, 7.124], [-5.987, 5.95, 7.138], [2.004, 6.07, 7.147], [-5.906, 8.009, 8.478], [-2.113, 7.954, 8.533], [1.885, 8.143, 8.544], [-5.953, 3.884, 8.544], [-1.963, 4.073, 8.66], [0.182, 4.304, 9.867], [-0.04, 0.075, 9.883], [-4.043, 7.615, 10.095], [-0.911, 8.822, 10.507], [-3.195, 3.228, 10.717], [1.44, 8.718, 10.872], [-5.6, 3.268, 10.861], [-4.209, 9.925, 11.081], [-0.19, 2.269, 11.202], [1.105, 6.282, 11.274], [-5.405, 5.645, 11.353], [-2.521, 8.65, 12.278], [-1.902, 3.148, 12.761], [-2.166, 5.941, 13.059], [2.754, 5.902, 13.289], [0.152, 7.24, 13.283], [-0.247, 9.885, 13.373], [0.968, 1.96, 13.328], [-4.482, 4.594, 13.341], [-2.843, 11.213, 13.424], [0.398, 4.53, 13.517], [2.538, 8.601, 13.451], [-4.679, 7.359, 13.544], [-0.835, 5.273, 15.863], [3.865, 7.919, 15.747], [1.15, 9.255, 15.765], [-3.49, 6.552, 15.877], [1.854, 3.914, 15.833], [-1.472, 10.606, 15.802], [-3.121, 3.908, 15.639], [-1.205, 7.91, 15.664], [-0.498, 2.569, 15.719], [1.496, 6.591, 15.749], [-3.827, 9.263, 15.752], [-5.818, 5.24, 15.749], [-4.843, 7.24, 18.177], [-2.838, 11.259, 18.093], [0.51, 4.569, 18.162], [2.509, 8.58, 18.09], [-2.166, 5.905, 18.178], [-0.154, 9.913, 18.098], [0.843, 1.894, 18.091], [2.845, 5.905, 18.125], [-1.834, 3.228, 18.054], [0.177, 7.247, 18.136], [-4.502, 4.566, 18.116], [-2.496, 8.579, 18.088], [-5.862, 5.223, 20.439], [-3.853, 9.233, 20.467], [-0.502, 2.548, 20.437], [1.509, 6.548, 20.48], [-3.166, 3.874, 20.42], [-1.177, 7.894, 20.457], [3.839, 7.897, 20.407], [1.835, 3.882, 20.552], [1.176, 9.224, 20.452], [-0.831, 5.216, 20.49], [-1.508, 10.568, 20.388], [-3.515, 6.557, 20.552]]}, "structure_relaxed_in_r2scan": {"lattice_angstrom": [[4.013, 8.027, 0.0], [-8.027, 4.013, 0.0], [-0.558, -4.493, 36.756]], "species": ["In", "In", "In", "In", "In", "In", "Rh", "Rh", "Rh", "Rh", "Rh", "Rh", "Rh", "In", "In", "In", "Rh", "Rh", "In", "In", "In", "Rh", "Rh", "Rh", "Ge", "Ge", "Rh", "Ge", "Ge", "Ge", "Ge", "Ge", "Ge", "Ge", "Ge", "Ge", "Ge", "Ge", "Ge", "Ge", "Ge", "Ge", "Ge", "Ge", "Ge", "Ge", "Ge", "Ge", "Ge", "Ge", "Ge", "Ge", "Ge", "Ge", "Ge", "Ge", "Ge", "Ge", "Ge", "Ge", "Ge", "Ge", "Ge", "Ge", "Ge", "Ge", "Ge", "Ge", "Ge", "Ge", "Ge", "Ge", "Ge", "Ge", "Ge", "Ge", "Ge", "Ge", "Ge", "Ge", "Ge", "Ge", "Ge", "Ge", "Ge", "Ge", "Ge", "Ge", "Ge", "Ge", "Ge", "Ge", "Ge", "Ge", "Ge", "Ge", "Ge", "Ge", "Rh", "Rh", "Ge", "Ge", "Ge", "Ge", "Rh", "Rh", "In", "Rh", "Rh", "In", "Rh", "Rh", "In", "In", "In", "In", "Rh", "Rh", "Rh", "Rh", "Rh", "Rh", "In", "In", "In", "In", "In", "In", "In", "In", "In", "In", "In", "In", "Rh", "Rh", "Rh", "Rh", "Rh", "Rh", "In", "In", "In", "In", "In", "In", "Rh", "Rh", "Rh", "Rh", "Rh", "Rh"], "cartesian_positions_angstrom": [[1.706, 3.664, -14.01], [-3.602, 6.32, -13.976], [-0.971, 5.031, -13.919], [-1.646, 10.362, -13.834], [3.752, 7.693, -13.812], [1.062, 9.001, -13.83], [-3.963, 8.996, -14.074], [-3.302, 3.631, -14.006], [-1.277, 7.703, -14.014], [1.381, 6.348, -13.971], [-5.967, 5.02, -13.989], [-0.639, 2.339, -13.921], [-4.971, 6.971, -11.745], [2.799, 5.727, -11.754], [-4.629, 4.298, -11.639], [-2.64, 8.278, -11.65], [0.453, 4.32, -11.599], [-0.242, 9.638, -11.497], [-1.948, 3.238, -11.531], [0.678, 1.619, -11.499], [-0.087, 6.899, -11.413], [2.324, 8.381, -11.173], [-2.966, 11.096, -10.646], [-2.503, 5.708, -10.158], [-4.756, 6.211, -9.436], [-1.483, 9.734, -9.356], [-4.377, 8.674, -9.374], [1.28, 4.308, -9.36], [-2.795, 1.458, -9.294], [3.101, 7.148, -9.187], [-2.231, 3.922, -8.513], [-6.03, 4.195, -8.5], [-1.987, 7.425, -8.442], [0.161, 8.071, -7.261], [-0.111, 4.011, -7.26], [-0.006, 0.039, -7.057], [-3.917, 8.072, -7.038], [-4.084, 3.944, -6.963], [-0.027, 9.941, -5.651], [-4.046, 6.034, -5.672], [-3.986, 10.069, -5.639], [-0.014, 2.075, -5.709], [0.039, 6.019, -5.772], [2.007, 6.02, -4.257], [-2.007, 2.007, -4.257], [-2.007, 6.02, -4.257], [-2.007, 10.033, -4.257], [-6.02, 6.02, -4.257], [2.007, 8.027, -2.838], [-2.007, 4.013, -2.838], [-2.007, 8.027, -2.838], [-6.02, 4.013, -2.838], [-6.02, 8.027, -2.838], [-4.013, 8.027, -1.419], [0.0, 0.0, -1.419], [0.0, 4.013, -1.419], [0.0, 8.027, -1.419], [-4.013, 4.013, -1.419], [-4.013, 10.033, 0.0], [0.0, 2.007, 0.0], [0.0, 6.02, 0.0], [0.0, 10.033, 0.0], [-4.013, 6.02, 0.0], [-2.007, 6.02, 1.419], [-2.007, 10.033, 1.419], [-6.02, 6.02, 1.419], [2.007, 6.02, 1.419], [-2.007, 2.007, 1.419], [-2.007, 8.027, 2.838], [-6.02, 4.013, 2.838], [-6.02, 8.027, 2.838], [2.007, 8.027, 2.838], [-2.007, 4.013, 2.838], [0.0, 4.013, 4.257], [0.0, 8.027, 4.257], [-4.013, 4.013, 4.257], [-4.013, 8.027, 4.257], [0.0, 0.0, 4.257], [0.016, 6.006, 5.685], [-0.009, 10.037, 5.695], [-4.016, 6.012, 5.671], [-4.057, 10.053, 5.654], [0.021, 2.0, 5.687], [-2.08, 9.975, 7.075], [-2.008, 5.984, 7.08], [-1.983, 2.084, 7.112], [-5.987, 5.964, 7.141], [2.008, 6.063, 7.145], [-5.916, 8.018, 8.482], [-2.096, 7.948, 8.499], [1.923, 8.132, 8.537], [-5.974, 3.901, 8.555], [-1.978, 4.072, 8.62], [0.149, 4.299, 9.834], [-0.034, 0.086, 9.907], [-4.034, 7.621, 10.052], [-0.881, 8.848, 10.443], [-3.2, 3.184, 10.661], [1.46, 8.704, 10.882], [-5.599, 3.277, 10.889], [-4.302, 9.967, 11.078], [-0.197, 2.267, 11.19], [1.048, 6.274, 11.263], [-5.329, 5.643, 11.348], [-2.57, 8.659, 12.143], [-1.916, 3.132, 12.735], [-2.165, 5.948, 12.963], [2.713, 5.906, 13.33], [0.16, 7.232, 13.314], [-0.273, 9.869, 13.331], [1.012, 1.953, 13.306], [-4.485, 4.597, 13.372], [-2.855, 11.17, 13.421], [0.372, 4.511, 13.532], [2.544, 8.615, 13.447], [-4.645, 7.379, 13.568], [-0.822, 5.274, 15.903], [3.87, 7.93, 15.742], [1.143, 9.261, 15.758], [-3.496, 6.557, 15.914], [1.858, 3.918, 15.861], [-1.454, 10.609, 15.804], [-3.102, 3.922, 15.613], [-1.218, 7.904, 15.632], [-0.498, 2.574, 15.7], [1.496, 6.599, 15.747], [-3.815, 9.268, 15.74], [-5.812, 5.24, 15.745], [-4.839, 7.241, 18.183], [-2.83, 11.261, 18.087], [0.511, 4.578, 18.17], [2.512, 8.587, 18.082], [-2.16, 5.908, 18.184], [-0.151, 9.92, 18.097], [0.841, 1.9, 18.079], [2.851, 5.911, 18.112], [-1.826, 3.23, 18.049], [0.188, 7.263, 18.135], [-4.5, 4.569, 18.13], [-2.5, 8.577, 18.086], [-5.856, 5.225, 20.432], [-3.847, 9.232, 20.46], [-0.498, 2.553, 20.434], [1.508, 6.553, 20.461], [-3.163, 3.878, 20.415], [-1.169, 7.9, 20.449], [3.844, 7.897, 20.419], [1.839, 3.881, 20.552], [1.189, 9.235, 20.454], [-0.831, 5.22, 20.49], [-1.512, 10.573, 20.381], [-3.508, 6.564, 20.548]]}}], "notes_on_the_results": {"notes": ["at hole barriers under 0.02 eV the Fermi level is inside r²SCAN's own valence band, whose holes may hold the barrier up", "in 1 of its 3 cells the two crystals have mixed, so the interface isn't abrupt: the barrier there is that of the mixed layer found, and not of the contact's own crystal and face, and the interface energy includes the heat of that reaction, as far as this thin cell and short search let it go", "the search could add or remove atoms at the chemical potentials given, as if from a reservoir, and the interface energy includes what that gained; had the two crystals been their only source, with pure elements left over, the same cells would give 0.98 J/m², or less if those elements reacted in turn"]}, "run_times": ["structure search with the learned potential PET-MAD, 3 runs (152 to 172 atoms): 611 to 1,186 s each on 16 vCPUs (AMD EPYC).", "r²SCAN relaxation in our DFT code, 3 runs (152 to 172 atoms): 221 to 460 s each on 16 vCPUs (AMD EPYC, Intel Xeon).", "r²SCAN single point in our DFT code (167 atoms): 663 s on 60 vCPUs (AMD EPYC).", "r²SCAN single point in our DFT code, 2 runs (152 to 172 atoms): 291 to 319 s each on 60 vCPUs (Intel Xeon)."]}